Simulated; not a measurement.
{"formula": "RbIO3", "space_group": "Pmn2_1", "property": "band gap", "method": {"name": "HSE06, without phonons or spin–orbit coupling, but for the values that name the coupling", "program": "dft", "known_error": "In our tests on 150 semiconductors to which it gave 1 to 4 eV, HSE06 missed the measured gap by 0.3 eV on average, and was up to about 1 eV too narrow in ionic ones."}, "notes": ["The change that spin–orbit coupling makes to the gap is from HSE06 made self-consistent with it.", "In our tests on 16 gaps under 4 eV, HSE06 with the coupling was 0.2 eV narrower than measured on average, and it can be 1 eV narrower in an ionic crystal.", "Coordinates of k are in the reciprocal axes of the conventional cell."], "values": {"band_gap_eV": 3.85, "gap_type": "direct", "valence_top_at": "zone-boundary point k = (0, 0.5, 0)", "conduction_bottom_at": "zone-boundary point k = (0, 0.5, 0)", "least_direct_gap_eV": 3.85, "band_gap_with_spin_orbit_eV": 3.76, "least_direct_gap_with_spin_orbit_eV": 3.76}, "measured": ["Measured on RbIO3 (R3m): band gap 4.0 eV (powder).", "Measured on RbIO3 (R3m): optical gap 4.0 eV (at an unstated temperature)."], "structure": {"cell": {"a": 6.415, "b": 4.528, "c": 6.443}, "sites": [["Rb", "2a", 0, -0.0045, 0], ["I", "2a", 0, 0.4797, 0.4884], ["O", "2a", 0, 0.0815, 0.5233], ["O", "4b", 0.2164, 0.5124, 0.308]], "relaxed_in": "r²SCAN", "starting_structure": "a calculated one from the Alexandria database"}, "ground_state": {"method": "r²SCAN", "program": "dft", "energy_above_hull_meV_per_atom": 0, "band_gap_eV": 3.11, "band_gap_with_spin_orbit_eV": 3.02, "magnetic_order": "none"}, "run_times": {"this_property": ["HSE06 single point with band energies (10 atoms, 36 k-points, bands at 1 k-point): 12 s on 16 vCPUs (Intel Xeon).", "HSE06 single point (10 atoms, 36 k-points): 13 s on 16 vCPUs (Intel Xeon).", "HSE06+SOC single point (10 atoms, 36 k-points): 67 s on 16 vCPUs (Intel Xeon).", "Together these used 25 vCPU-minutes."]}}